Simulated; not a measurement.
{"formula": "Sr2In2Bi2P", "space_group": "C2/m", "property": "orbital make-up of the electronic states", "method": {"name": "r²SCAN+rVV10, with Löwdin's projections of the states", "program": "our DFT code", "known_error": "In our tests on 61 crystals, our DFT code and VASP agreed within 0.05 eV on a centre and 1 point on a share nine times in ten, but another choice of orbitals often changes a share by 10 to 60% of itself, and typically moves a centre by 0.1 eV, or by 0.3 for an early metal's d and 0.7 for a metal's p."}, "notes": ["Our DFT code projects the states on free atoms' orbitals, made orthogonal by Löwdin's method, and our own script averages over energy, so counts and shares are approximate.", "A shell's centre is the mean energy of the middle 80% of its filled states, over all its element's atoms, and its marks are the means around their 10% and 90% points. Its count includes its share of the bonds, so a formally empty shell has one too.", "Energies are from the Fermi level, and states are counted down to −17 eV. A shell may have gaps between its marks, so its centre is a mean and needn't be a level. Weight in a distant band can pull a mark far out, and the centre too.", "Densities of states are of both spins, and are converged to about 5%, except beside narrow peaks and in dips. Those at the Fermi level are averaged over about 0.1 eV, so beside a steep edge they take in its tail.", "The rest of the states lies in shells that aren't named, such as most elements' outer s, or in no orbital, as between the atoms. Most metals' empty p shells aren't projected on, so their neighbours' counts and shares take in part of that weight.", "The empty d shell of Sr is projected on for the shares, and not for the counts.", "The d shell of Sr is wide enough to take in part of the neighbours' states, so its weight at the Fermi level can be too high.", "These states are calculated without spin–orbit coupling, which would split Bi 6p and In 5p."], "values": {"filled_shells": {"In 5s": {"electrons_per_atom": 1.3, "centre_eV": -5.4, "lower_mark_eV": -9.3, "upper_mark_eV": -1.6}, "In 5p": {"electrons_per_atom": 2.0, "centre_eV": null, "lower_mark_eV": null, "upper_mark_eV": -0.8}, "Bi 6s": {"electrons_per_atom": 1.8, "centre_eV": -10.82, "lower_mark_eV": -12.0, "upper_mark_eV": -7.0}, "Bi 6p": {"electrons_per_atom": 3.7, "centre_eV": -2.29, "lower_mark_eV": -4.9, "upper_mark_eV": -0.7}, "P 3p": {"electrons_per_atom": 4.4, "centre_eV": -2.45, "lower_mark_eV": -5.0, "upper_mark_eV": -1.4}}, "states_at_the_fermi_level_per_eV_per_atom": 0.27, "mean_states_per_eV_per_atom_in_ranges_from_the_fermi_level": {"−1.5 to 0 eV": 0.4, "−0.3 to 0 eV": 0.29, "0 to 0.3 eV": 0.27, "0 to 1.5 eV": 0.38}, "shares_at_the_fermi_level_percent": {"Bi 6p": 42, "In 5p": 23, "Sr 4d": 14, "In 5s": 8, "P 3p": 5, "Bi 6s": 4, "the rest": 5}, "states_at_the_fermi_level_per_eV_per_atom_of_its_element": {"Sr 4d": 0.13, "In 5s": 0.072, "In 5p": 0.22, "Bi 6s": 0.035, "Bi 6p": 0.39, "P 3p": 0.099}}, "structure": {"cell": {"a": 12.749, "b": 4.268, "c": 8.467, "beta": 111.81}, "sites": [["Sr", "4i", 0.4901, 0, 0.7428], ["In", "4i", 0.2177, 0, 0.1033], ["Bi", "4i", 0.2014, 0, 0.6062], ["P", "2a", 0, 0, 0]], "relaxed_in": "r²SCAN+rVV10", "starting_structure": "a calculated one from the Alexandria database"}, "ground_state": {"method": "r²SCAN+rVV10", "program": "our DFT code", "energy_above_hull_meV_per_atom": 85, "magnetic_order": "none"}, "notes_on_the_results": {"notes": ["Part of In 5p lies far down, among the s bands, which pull its lower mark down to −10.2 eV, and can pull its centre too, which comes out at −3.69 eV, so neither is given as a value.", "Within 1.5 eV of the Fermi level the density of states, per eV and atom and averaged over about 0.1 eV, is highest (0.69) at −1.25 eV. Within 1.5 eV of the Fermi level it is lowest (0.26) at −0.70 eV."]}, "run_times": {"this_property": ["Our DFT code, r²SCAN+rVV10 single point with density of states, 2 runs (7 atoms, 405 k-points, 2,304-point k-mesh for the density of states): 41 to 51 s each on 16 vCPUs (AMD EPYC).", "Of these, the runs added for the analysis of the shells (methods run: r²SCAN+rVV10) used 14 vCPU-minutes.", "Of these, the runs added for the analysis of the Fermi level (methods run: r²SCAN+rVV10) used 11 vCPU-minutes.", "A calculation may also rest on runs that weren't added for it."]}}